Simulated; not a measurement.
{"formula": "La3Ru2Ag", "space_group": "P4/mmm", "property": "orbital make-up of the electronic states", "method": {"name": "r²SCAN, with Löwdin's projections of the states", "program": "our DFT code", "known_error": "In our tests on 61 crystals, our DFT code and VASP agreed within 0.05 eV on a centre and 1 point on a share nine times in ten, but another choice of orbitals often changes a share by 10 to 60% of itself, and typically moves a centre by 0.1 eV, or by 0.3 for an early metal's d and 0.7 for a metal's p."}, "notes": ["Our DFT code projects the states on free atoms' orbitals, made orthogonal by Löwdin's method, and our own script averages over energy, so counts and shares are approximate.", "A shell's centre is the mean energy of the middle 80% of its filled states, over all its element's atoms, and its marks are the means around their 10% and 90% points. Its count includes its share of the bonds, so a formally empty shell has one too.", "Energies are from the Fermi level, and states are counted down to −12 eV, or −17 for La 5d. A shell may have gaps between its marks, so its centre is a mean and needn't be a level. Weight in a distant band can pull a mark far out, and the centre too.", "Densities of states are of both spins, and are converged to about 5%, except beside narrow peaks and in dips. Those at the Fermi level are averaged over about 0.1 eV, so beside a steep edge they take in its tail.", "The rest of the states lies in shells that aren't named, such as most elements' outer s, or in no orbital, as between the atoms. Most metals' empty p shells aren't projected on, so their neighbours' counts and shares take in part of that weight.", "The d shell of La is wide enough to take in part of the neighbours' states, so its weight in the filled states and at the Fermi level can be too high.", "The f shell of La is empty in the free atom, so its count is mixed in from other states, and its weight in the filled states and at the Fermi level depends much on the projection."], "structure": {"cell": {"a": 3.529, "c": 11.628}, "sites": [["La", "1a", 0, 0, 0], ["La", "2g", 0, 0, 0.307], ["Ru", "2h", 0.5, 0.5, 0.1632], ["Ag", "1d", 0.5, 0.5, 0.5]], "relaxed_in": "r²SCAN", "starting_structure": "a calculated one from the Alexandria database"}, "values": {"filled_shells": {"La 5d": {"electrons_per_atom": 2.2, "centre_eV": -2.07, "lower_mark_eV": -3.9, "upper_mark_eV": -0.7}, "La 4f": {"electrons_per_atom": 0.2, "centre_eV": -1.51, "lower_mark_eV": -3.0, "upper_mark_eV": -0.5}, "Ru 4d": {"electrons_per_atom": 7.4, "centre_eV": -1.7, "lower_mark_eV": -2.7, "upper_mark_eV": -0.9}, "Ag 4d": {"electrons_per_atom": 9.8, "centre_eV": -5.08, "lower_mark_eV": -5.3, "upper_mark_eV": -4.7}}, "states_at_the_fermi_level_per_eV_per_atom": 0.41, "mean_states_per_eV_per_atom_in_ranges_from_the_fermi_level": {"−1.5 to 0 eV": 1.08, "−0.3 to 0 eV": 0.4, "0 to 0.3 eV": 0.44, "0 to 1.5 eV": 0.87}, "shares_at_the_fermi_level_percent": {"La 5d": 42, "Ru 4d": 30, "La 4f": 5, "Ag 4d": 1, "the rest": 23}, "states_at_the_fermi_level_per_eV_per_atom_of_its_element": {"La 5d": 0.34, "La 4f": 0.044, "Ru 4d": 0.37, "Ag 4d": 0.019}}, "ground_state": {"method": "r²SCAN", "program": "our DFT code", "energy_above_hull_meV_per_atom": 58, "magnetic_order": "none"}, "notes_on_the_results": {"notes": ["Within 1.5 eV of the Fermi level the density of states, per eV and atom and averaged over about 0.1 eV, is highest (2.25) at −1.40 eV. It stays above half of that from −2.73 to −0.88 eV, which reaches beyond those 1.5 eV. Within 1.5 eV of the Fermi level it is lowest (0.39) at −0.30 eV."]}, "run_times": {"this_property": ["Our DFT code, r²SCAN single point with density of states (6 atoms, 300 k-points, 2,166-point k-mesh for the density of states): 38 s on 4 vCPUs (AMD EPYC)."]}}